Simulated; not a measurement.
{"formula": "Cs3Cu2I5", "space_group": "Pnma", "property": "Bader charges", "method": {"name": "r²SCAN+rVV10, with Bader's analysis of the density", "program": "our DFT code", "known_error": "In our tests on over 100 crystals, our DFT code's and VASP's mean charges of an element differed by 0.01 e in the median, and by about 0.3 e at most, in perchlorates, where our DFT code's match a calculation with all the electrons."}, "notes": ["Sites are numbered by element in the order of the structure's list, and are given only where an element's atoms differ by 0.05 e or more.", "A Bader charge is not an oxidation state: in a salt it's usually smaller, and in an alloy it also counts how the atoms share the space.", "Our own script averages the atoms' charges, and gives any maximum of the density on a bond between two like atoms of a non-metal or metalloid to those atoms.", "The values leave out spin–orbit coupling.", "The remaining notes are on the crystal's structure and ground state.", "r²SCAN+rVV10 puts Cu's and Ag's filled d levels too high, so such a compound's gap is typically 1 to 2 eV too narrow, and can close."], "structure": {"cell": {"a": 10.089, "b": 11.576, "c": 14.145}, "sites": [["Cs", "4c", 0.0887, 0.25, 0.0505], ["Cs", "8d", 0.0521, 0.5107, 0.3224], ["Cu", "4c", 0.2118, 0.25, 0.4548], ["Cu", "4c", 0.2409, 0.25, 0.6268], ["I", "4c", 0.1593, 0.25, 0.7938], ["I", "4c", 0.2957, 0.25, 0.2841], ["I", "4c", 0.4615, 0.25, 0.0116], ["I", "8d", 0.1938, 0.5589, 0.0497]], "relaxed_in": "r²SCAN+rVV10", "starting_structure": "a measured one from the Crystallography Open Database"}, "values": {"mean_charges_e": {"Cs": 0.82, "Cu": 0.32, "I": -0.62}, "charges_of_unlike_sites_e": {"I1": -0.64, "I2": -0.66, "I3": -0.64, "I4": -0.58}, "mean_basin_volumes_Å3": {"Cs": 40.0, "Cu": 16.0, "I": 51.5}}, "ground_state": {"method": "r²SCAN+rVV10", "program": "our DFT code", "energy_above_hull_meV_per_atom": 0, "magnetic_order": "none"}, "run_times": {"this_property": ["Our DFT code, r²SCAN+rVV10 single point with Bader charges (40 atoms, 24 k-points): 66 s on 16 vCPUs (AMD EPYC)."]}}